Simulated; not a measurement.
{"material": "amorphous Hf₀.₇Al₀.₃O₁.₈₅ on GaN", "family": "amorphous insulators on GaN and silicon carbide", "design": {"channel": "GaN", "host": "Hf", "guest": "Al", "share": 0.3, "nitrogen": 0}, "what": "one cell of amorphous Hf₀.₇Al₀.₃O₁.₈₅", "formula": "Al12Hf28O74", "method": "Quenched from the melt with the learned potential PET-MAD, which also gave the vibrations, and relaxed with its cell in r²SCAN (our DFT code). The gap with vibrations is from one snapshot, so its difference from the gap at rest is noisy. A gap is at Γ. It passes over one filled level for every 20 anions, and up to as many empty ones that are spread over fewer than ten atoms. The optical permittivity is from r²SCAN in VASP.", "check_against_measurements": {"summary": "Barriers for holes were compared with 18 photoemission values from three groups, mostly of simple oxides on GaN. A change of insulator within one group's values was 0.63 eV off, against 1.03 eV for predicting no change, but among the metal oxides alone it was hardly better than predicting no change. Barriers for electrons failed the same check (1.6 eV off, no better than no change), and oxynitrides, the interface's own dipole and the other properties are unchecked.", "properties": {"barrier for holes": {"bar": "missed, with an error in a change of 0.63 eV, where 0.5 was allowed and predicting no change gives 1.03", "least_change_taken_as_resolved": "0.65 eV"}}, "failed": {"barrier for electrons": "an error in a change of 1.63 eV, against a bar of 0.50 and 1.60 for predicting no change"}}, "caveats": ["The hybrid's gaps of these glasses can miss those of real films by about 2 eV either way. Silica's is 9.9 eV against a measured 8.9 (Afanas'ev and Stesmans, 2000), and MgO's barriers on GaN are 2.3 eV for holes and 0.1 for electrons, against a measured 1.2 and 2.8 (Supardan and colleagues, 2019)."], "caution": "Some of these results are doubtful; see the notes after them.", "quench_ps": 13.8, "partly_crystallised": false, "density_g_cm3": 7.593, "optical_permittivity_zz": 3.783, "gap_ev": {"r2scan": 4.61, "hse06": 5.711, "dielectric_dependent_pbe0": 6.606, "dielectric_dependent_pbe0_with_vibrations": 6.78}, "cations": {"Al": {"anions_around": 4.833, "median_bond_angstrom": 1.833}, "Hf": {"anions_around": 6.25, "median_bond_angstrom": 2.104}}, "largest_force_left_ev_angstrom": 0.024, "structure_from_learned_potential": {"lattice_angstrom": [[11.251, 0.0, 0.0], [0.0, 11.251, 0.0], [0.0, 0.0, 11.251]], "sites_fractional": [["O", 0.8889, 0.7325, 0.7417], ["O", 0.8011, 0.6511, 0.2578], ["O", 0.5413, 0.6886, 0.4479], ["O", 0.7745, 0.724, 0.9591], ["Hf", 0.4256, 0.987, 0.5782], ["Hf", 0.7316, 0.3502, 0.7419], ["Al", 0.8, 0.8886, 0.9655], ["Hf", 0.4096, 0.3771, 0.8143], ["O", 0.816, 0.0458, 0.0176], ["O", 0.4403, 0.5731, 0.6432], ["O", 0.176, 0.6656, 0.0597], ["Hf", 0.1708, 0.7864, 0.1897], ["O", 0.034, 0.1973, 0.1747], ["O", 0.922, 0.6191, 0.4786], ["O", 0.5617, 0.7908, 0.2532], ["Hf", 0.8457, 0.1165, 0.8579], ["Al", 0.934, 0.6927, 0.9003], ["O", 0.0835, 0.1962, 0.6086], ["O", 0.1377, 0.7607, 0.6189], ["Al", 0.0396, 0.5386, 0.138], ["O", 0.5576, 0.4491, 0.9018], ["Hf", 0.2083, 0.1311, 0.2238], ["O", 0.5596, 0.9471, 0.4651], ["Hf", 0.5286, 0.0915, 0.8444], ["O", 0.1205, 0.4417, 0.016], ["O", 0.0962, 0.833, 0.35], ["Hf", 0.4633, 0.9235, 0.1434], ["O", 0.9789, 0.4518, 0.6439], ["O", 0.9593, 0.8443, 0.9566], ["O", 0.755, 0.1645, 0.2139], ["O", 0.7079, 0.7815, 0.561], ["O", 0.3424, 0.7766, 0.2285], ["O", 0.4254, 0.9493, 0.7635], ["Hf", 0.8525, 0.4425, 0.4981], ["O", 0.3231, 0.8391, 0.5217], ["O", 0.0279, 0.0896, 0.9284], ["O", 0.0268, 0.6728, 0.2297], ["O", 0.5929, 0.0205, 0.2382], ["O", 0.1543, 0.0708, 0.394], ["Hf", 0.6816, 0.7161, 0.1398], ["Hf", 0.072, 0.2641, 0.9947], ["Hf", 0.6954, 0.0652, 0.3792], ["O", 0.882, 0.2453, 0.7396], ["Hf", 0.8988, 0.1717, 0.5636], ["O", 0.3026, 0.716, 0.8014], ["O", 0.353, 0.4612, 0.9892], ["O", 0.9567, 0.0299, 0.7107], ["O", 0.5325, 0.3117, 0.1648], ["Hf", 0.3013, 0.6677, 0.5951], ["O", 0.7641, 0.2951, 0.5675], ["Hf", 0.2725, 0.4325, 0.3694], ["Hf", 0.1188, 0.0891, 0.7589], ["Hf", 0.6552, 0.6026, 0.8921], ["O", 0.334, 0.3028, 0.6586], ["O", 0.1546, 0.456, 0.2337], ["O", 0.2486, 0.4604, 0.7886], ["O", 0.532, 0.1146, 0.6561], ["Hf", 0.0115, 0.6348, 0.646], ["Al", 0.4795, 0.2742, 0.3038], ["O", 0.0647, 0.6278, 0.8247], ["Hf", 0.4453, 0.647, 0.2996], ["Hf", 0.5198, 0.4644, 0.0879], ["O", 0.8973, 0.296, 0.9719], ["Al", 0.077, 0.9455, 0.9752], ["O", 0.8721, 0.1177, 0.3912], ["O", 0.1863, 0.9427, 0.859], ["O", 0.9588, 0.312, 0.4391], ["Hf", 0.1405, 0.9001, 0.506], ["O", 0.7053, 0.8833, 0.0941], ["O", 0.1971, 0.3251, 0.4839], ["O", 0.5514, 0.6553, 0.0303], ["Hf", 0.4845, 0.2645, 0.5595], ["Al", 0.6889, 0.055, 0.1143], ["O", 0.2333, 0.2507, 0.0798], ["O", 0.4162, 0.2152, 0.8765], ["Al", 0.2547, 0.4098, 0.1092], ["O", 0.3166, 0.2614, 0.2888], ["O", 0.7917, 0.4819, 0.8527], ["O", 0.957, 0.8614, 0.5245], ["O", 0.367, 0.134, 0.4949], ["Hf", 0.2194, 0.5926, 0.9042], ["Al", 0.6336, 0.8169, 0.4148], ["Hf", 0.9207, 0.756, 0.3618], ["Al", 0.7633, 0.4989, 0.2272], ["Al", 0.2107, 0.1644, 0.5076], ["Hf", 0.1517, 0.3731, 0.6597], ["O", 0.5603, 0.0429, 0.0143], ["O", 0.5555, 0.3547, 0.6967], ["O", 0.9407, 0.5802, 0.0133], ["O", 0.7682, 0.0397, 0.5679], ["Al", 0.8545, 0.446, 0.0018], ["O", 0.5943, 0.5573, 0.2366], ["O", 0.717, 0.4932, 0.0724], ["Hf", 0.6041, 0.6319, 0.6085], ["O", 0.6819, 0.1961, 0.8412], ["O", 0.7727, 0.8702, 0.3525], ["O", 0.2206, 0.0251, 0.6205], ["O", 0.1309, 0.9452, 0.1194], ["O", 0.603, 0.7029, 0.7661], ["Al", 0.3282, 0.8636, 0.8557], ["O", 0.5781, 0.2, 0.4063], ["O", 0.7648, 0.949, 0.8187], ["O", 0.1732, 0.5429, 0.5888], ["O", 0.3436, 0.0269, 0.2074], ["Hf", 0.8952, 0.2575, 0.2718], ["O", 0.3728, 0.4966, 0.2074], ["O", 0.7684, 0.4024, 0.3454], ["Hf", 0.8233, 0.8873, 0.6494], ["O", 0.7276, 0.5084, 0.6202], ["O", 0.3144, 0.6041, 0.418], ["O", 0.4467, 0.384, 0.4211], ["O", 0.1362, 0.2578, 0.8207], ["O", 0.3828, 0.8694, 0.9983], ["O", 0.9108, 0.4313, 0.1724]]}, "structure_after_r2scan": {"lattice_angstrom": [[11.268, -0.013, 0.005], [-0.013, 11.126, -0.024], [0.005, -0.024, 11.349]], "sites_fractional": [["O", 0.8887, 0.7329, 0.7412], ["O", 0.8008, 0.6499, 0.2611], ["O", 0.5444, 0.6848, 0.4472], ["O", 0.7734, 0.7254, 0.9582], ["Hf", 0.4264, 0.9881, 0.579], ["Hf", 0.7338, 0.3521, 0.7391], ["Al", 0.8001, 0.8903, 0.9661], ["Hf", 0.4097, 0.3769, 0.8144], ["O", 0.8126, 0.0503, 0.0146], ["O", 0.4403, 0.575, 0.6428], ["O", 0.1724, 0.6655, 0.0603], ["Hf", 0.1709, 0.7872, 0.1902], ["O", 0.0329, 0.196, 0.1743], ["O", 0.9248, 0.6207, 0.4785], ["O", 0.5623, 0.7902, 0.254], ["Hf", 0.8456, 0.1186, 0.8572], ["Al", 0.932, 0.6926, 0.8984], ["O", 0.0839, 0.1955, 0.6092], ["O", 0.1376, 0.7621, 0.6196], ["Al", 0.0389, 0.5409, 0.1349], ["O", 0.5552, 0.4501, 0.9038], ["Hf", 0.206, 0.1303, 0.2245], ["O", 0.5587, 0.9468, 0.4647], ["Hf", 0.532, 0.0897, 0.8434], ["O", 0.12, 0.442, 0.0158], ["O", 0.0996, 0.8313, 0.3516], ["Hf", 0.4603, 0.9213, 0.1434], ["O", 0.9781, 0.4513, 0.6423], ["O", 0.9587, 0.8454, 0.9547], ["O", 0.7562, 0.162, 0.2145], ["O", 0.7078, 0.7822, 0.5613], ["O", 0.3425, 0.7729, 0.2276], ["O", 0.4264, 0.9485, 0.7638], ["Hf", 0.855, 0.4433, 0.4958], ["O", 0.3242, 0.839, 0.5218], ["O", 0.0279, 0.089, 0.9276], ["O", 0.0247, 0.6748, 0.2285], ["O", 0.589, 0.0221, 0.2359], ["O", 0.1549, 0.0722, 0.3947], ["Hf", 0.6839, 0.7166, 0.1428], ["Hf", 0.0719, 0.2632, 0.9954], ["Hf", 0.6944, 0.064, 0.3769], ["O", 0.8824, 0.2464, 0.7381], ["Hf", 0.8991, 0.1709, 0.5632], ["O", 0.3018, 0.7156, 0.8017], ["O", 0.3519, 0.4613, 0.99], ["O", 0.9562, 0.029, 0.7109], ["O", 0.5322, 0.3084, 0.166], ["Hf", 0.3011, 0.6679, 0.5948], ["O", 0.766, 0.2959, 0.5661], ["Hf", 0.2705, 0.431, 0.3683], ["Hf", 0.1184, 0.0882, 0.7589], ["Hf", 0.6518, 0.6051, 0.8939], ["O", 0.3345, 0.3027, 0.659], ["O", 0.1541, 0.4574, 0.2322], ["O", 0.2484, 0.4603, 0.79], ["O", 0.5325, 0.1166, 0.656], ["Hf", 0.012, 0.6354, 0.647], ["Al", 0.4793, 0.2726, 0.305], ["O", 0.0636, 0.6278, 0.8245], ["Hf", 0.4465, 0.6448, 0.3009], ["Hf", 0.5192, 0.4616, 0.0884], ["O", 0.8981, 0.2964, 0.9691], ["Al", 0.0779, 0.945, 0.9746], ["O", 0.8706, 0.1173, 0.3916], ["O", 0.1873, 0.9428, 0.8597], ["O", 0.9613, 0.3122, 0.4377], ["Hf", 0.1411, 0.9006, 0.506], ["O", 0.7151, 0.8847, 0.1005], ["O", 0.1982, 0.3254, 0.4857], ["O", 0.5526, 0.6566, 0.0348], ["Hf", 0.4852, 0.2674, 0.5597], ["Al", 0.6878, 0.0543, 0.1143], ["O", 0.2322, 0.2503, 0.0814], ["O", 0.4186, 0.2135, 0.8752], ["Al", 0.2537, 0.4113, 0.1089], ["O", 0.3167, 0.2599, 0.2895], ["O", 0.7892, 0.4839, 0.8535], ["O", 0.9577, 0.8645, 0.5239], ["O", 0.3683, 0.1344, 0.4944], ["Hf", 0.2174, 0.593, 0.9043], ["Al", 0.6337, 0.8155, 0.4165], ["Hf", 0.9217, 0.7574, 0.3624], ["Al", 0.7619, 0.4967, 0.227], ["Al", 0.2122, 0.1642, 0.5091], ["Hf", 0.152, 0.3729, 0.6608], ["O", 0.5616, 0.0371, 0.0118], ["O", 0.5563, 0.3587, 0.6964], ["O", 0.9397, 0.5813, 0.0119], ["O", 0.7682, 0.0401, 0.5685], ["Al", 0.8534, 0.4465, 0.0013], ["O", 0.5955, 0.5539, 0.2369], ["O", 0.7165, 0.4917, 0.0731], ["Hf", 0.6051, 0.6321, 0.6089], ["O", 0.6823, 0.1984, 0.8388], ["O", 0.7711, 0.8707, 0.3541], ["O", 0.2222, 0.0267, 0.6205], ["O", 0.1282, 0.9457, 0.119], ["O", 0.6034, 0.7029, 0.766], ["Al", 0.3288, 0.864, 0.8559], ["O", 0.5784, 0.2008, 0.4073], ["O", 0.7635, 0.9487, 0.8186], ["O", 0.1729, 0.5429, 0.5916], ["O", 0.3389, 0.0231, 0.2059], ["Hf", 0.896, 0.2566, 0.2728], ["O", 0.3728, 0.4955, 0.2065], ["O", 0.771, 0.4003, 0.3445], ["Hf", 0.8235, 0.8885, 0.6502], ["O", 0.7299, 0.5103, 0.6177], ["O", 0.3147, 0.6028, 0.4188], ["O", 0.4458, 0.3853, 0.4195], ["O", 0.1359, 0.2574, 0.8215], ["O", 0.38, 0.8674, 0.9985], ["O", 0.91, 0.4309, 0.1701]]}, "notes_on_the_results": {"known_limit": "Against 12 measured cases on GaN and SiC, ten of this method's conduction edges were within about 0.8 eV, as often high as low. MgO's was about 3 eV too low, and that of an oxide of Al and Ti 1.5 eV too high. So a change in the barrier for electrons between insulators was no better than predicting none. "}, "run_times": ["r²SCAN and HSE06 on the channel's crystal in our DFT code (4 atoms): 11 s on 16 vCPUs (Intel Xeon).", "melt, quench and vibrations of the glass with PET-MAD, 6 runs (114 atoms): 2,317 to 2,909 s each on 4 vCPUs (AMD EPYC).", "r²SCAN relaxation of the glass in our DFT code, 6 runs (114 atoms): 196 to 564 s each on 16 vCPUs (AMD EPYC, Intel Xeon).", "levels of the glass in our DFT code, once with HSE06 and twice with dielectric-dependent PBE0, 6 runs (114 atoms): 466 to 752 s each on 16 vCPUs (AMD EPYC).", "melt and quench of the insulator on the channel with PET-MAD, 10 runs (291 atoms): 1,087 to 5,585 s each on 16 vCPUs (AMD EPYC, Intel Xeon).", "r²SCAN relaxation of the stack in our DFT code, 10 runs (381 atoms): 429 to 1,017 s each on 16 vCPUs (AMD EPYC, Intel Xeon)."]}